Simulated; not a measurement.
{"formula": "BaCaTi2O6", "space_group": "Amm2", "property": "refractive index and optical absorption", "method": {"name": "r²SCAN by independent particles, moved to HSE06's gap, without excitons, local fields, phonons or spin–orbit coupling", "program": "dft", "known_error": "In our tests on 54 crystals with direct gaps over 1.2 eV, it missed the refractive index measured below the gap by 3% on average, while Abbe numbers were about a quarter too high, and absorption near the edge was often only half the measured."}, "notes": ["The onsets share the error of HSE06's gap. In our tests on 25 oxides of early transition metals to which it gave 2 to 4 eV, HSE06 missed the measured gap, mostly an edge of absorption, by 0.4 eV on average, and was usually too wide.", "The remaining notes are on the crystal's structure and ground state.", "The gap in r²SCAN is typically 20 to 30% too narrow, by our tests."], "structure": {"cell": {"a": 3.828, "b": 7.652, "c": 8.689}, "sites": [["Ba", "2a", 0, 0, 0], ["Ca", "2a", 0, 0, 0.4378], ["Ti", "4e", 0.5, 0.2386, 0.7302], ["O", "2b", 0.5, 0, 0.2481], ["O", "2b", 0.5, 0, 0.7929], ["O", "4d", 0, 0.2444, 0.271], ["O", "4e", 0.5, 0.213, 0.5264]], "relaxed_in": "r²SCAN", "starting_structure": "a calculated one, made by putting other elements into a structure from the Materials Project or the Crystallography Open Database and relaxing it with the learned potential PET-OMat"}, "values": {"refractive_index_at_long_wavelengths": 2.12, "electronic_permittivity": 4.48, "refractive_index_at_589_nm": 2.18, "refractive_index_at_589_nm_by_polarisation": {"along a": 2.19, "along b": 2.19, "along c": 2.15}, "birefringence_at_long_wavelengths": 0.029, "birefringence_at_589_nm": 0.045, "abbe_number": 26, "onset_of_direct_absorption_at_1_per_μm_eV": 4.41, "onset_above_band_gap_eV": 0.75, "onset_of_direct_absorption_at_10_per_μm_eV": 4.45, "direct_absorption_at_589_nm_per_μm": 0, "efficiency_of_an_ideal_solar_cell_0.5_μm_thick_by_direct_absorption_percent": 0.0}, "ground_state": {"method": "r²SCAN", "program": "dft", "energy_above_hull_meV_per_atom": 31, "magnetic_order": "none"}, "notes_on_the_results": {"notes": ["Every transition is moved up by 1.16 eV, which makes the least direct gap 4.41 eV, as in HSE06. The band gap in HSE06 is 3.66 eV, and without phonons nothing is absorbed between the two.", "The transition across r²SCAN's least direct gap, at Γ, is allowed: its Kane energy 2|p|²/m is 2.81 eV, as a mean over polarisations (4.3 along a, 4.1 along b and 0.00 along c). That is summed over the 2 transitions within about 0.03 eV of the lowest.", "Some polarisation reaches 1 per μm at 4.41 eV, and at 5.37 eV all of them do, a spread of 0.96 eV. By axis, it is first reached at 4.41 eV along a, 4.41 eV along b and 5.37 eV along c.", "Up to 11 eV, the mean ε₂, smoothed, has peaks of 8.6 at 6.3 eV and 4.8 at 8.8 eV."]}, "run_times": {"this_property": ["HSE06 single point with band energies (10 atoms, 90 k-points, bands at 3 k-points): 11 s on 16 vCPUs (AMD EPYC).", "r²SCAN single point with independent-particle optics, 2 runs (10 atoms, 128 k-points): 20 s (1 k-point for the optics, 36 empty bands) and 2.0 min (49 empty bands) on 4 vCPUs (AMD EPYC).", "Together these used 12 vCPU-minutes."]}}